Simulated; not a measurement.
{"formula": "Na2Pb3HfS6", "space_group": "C2/m", "property": "refractive index and optical absorption", "method": {"name": "r²SCAN with spin–orbit coupling, by independent particles, with the shift that would give HSE06's gap without the coupling, and without excitons, local fields or phonons", "program": "dft", "known_error": "In our tests it missed 15 measured gaps of compounds of Tl, Pb or Bi by 0.4 eV on average, mostly too low, and eight refractive indices were 4% too high."}, "notes": ["Each transition is smeared by 0.1 eV, which limits how well an onset is placed.", "The remaining notes are on the crystal's structure and ground state.", "Without spin–orbit coupling, the gap in r²SCAN of a compound of Pb, Bi or Po can be far wider than the real one, as it is in PbTe and Bi₂Te₃.", "With spin–orbit coupling a gap in r²SCAN is usually too narrow, so it needn't be nearer the real one than the gap without."], "caution": "Some of these results are doubtful; see the notes after them.", "structure": {"cell": {"a": 7.09, "b": 12.23, "c": 6.997, "beta": 108.92}, "sites": [["Na", "4g", 0, 0.1683, 0], ["Pb", "2c", 0, 0, 0.5], ["Pb", "4h", 0, 0.3348, 0.5], ["Hf", "2b", 0, 0.5, 0], ["S", "4i", 0.2789, 0, 0.2377], ["S", "8j", 0.2239, 0.3518, 0.2185]], "relaxed_in": "r²SCAN", "starting_structure": "a calculated one from the Alexandria database"}, "values": {"refractive_index_at_long_wavelengths": 2.88, "electronic_permittivity": 8.27, "refractive_index_at_589_nm": 3.34, "refractive_index_at_589_nm_by_polarisation": {"along b": 3.17, "at 9° from a": 3.26, "nearly perpendicular to the ab plane": 3.57}, "birefringence_at_long_wavelengths": 0.238, "birefringence_at_589_nm": 0.406, "abbe_number": null, "onset_of_direct_absorption_at_1_per_μm_eV": 2.12, "onset_above_band_gap_eV": 0.37, "onset_of_direct_absorption_at_10_per_μm_eV": 2.67, "direct_absorption_at_589_nm_per_μm": 0.92, "efficiency_of_an_ideal_solar_cell_0.5_μm_thick_by_direct_absorption_percent": 17.8}, "ground_state": {"method": "r²SCAN", "program": "dft", "energy_above_hull_meV_per_atom": 34, "magnetic_order": "none"}, "notes_on_the_results": {"notes": ["Every transition is moved up by 0.31 eV, which without the coupling would make the least direct gap 2.15 eV, as in HSE06. The coupling narrows r²SCAN's least direct gap by 0.31 eV, to 1.53 eV, which the shift makes 1.84 eV. It narrows r²SCAN's band gap by 0.40 eV, and the same change turns the 2.15 eV in HSE06 into 1.74 eV.", "The absorption at 589 nm is rough: near that height above the edge, a sum on this k-mesh without the coupling is up to 50% off the converged absorption. The absorption that is given below without the coupling is the converged one.", "Some polarisation reaches 1 per μm at 2.05 eV, and at 2.22 eV all of them do, a spread of 0.18 eV. The first polarisation lies at 4° from a and the last along b, 90° apart.", "Up to 9 eV, the mean ε₂, smoothed by 0.1 eV, has peaks of 12 at 3.5 eV and 12 at 5.4 eV.", "Light of 589 nm lies above the direct gap, so the index there is the real part of a complex one, which we haven't tested and which can change fast with the wavelength. The mean index rises by 0.4585 from 656 to 486 nm, for an Abbe number of 5.1, which doesn't count, since the crystal absorbs at or near those wavelengths.", "Sunlight (AM1.5G) offers 21.2 mA/cm² above the band gap of 1.74 eV, of which a film 500 nm thick on a mirror, with no reflection at its front, absorbs 13.5 by direct transitions. With only the radiative loss of a perfect absorber with that gap, a film's efficiency would be 17.8%.", "Without the coupling, by the same functional and shift, absorption would reach 1 per μm at 2.66 eV, which is 0.51 eV above its band gap of 2.15 eV; the spread between polarisations would be 0.29 eV; the index at 589 nm would be 3.10; a film's efficiency would be 10.1%."]}, "run_times": {"this_property": ["r²SCAN single point (12 atoms, 36 k-points): 7 s on 4 vCPUs (Intel Xeon).", "HSE06 single point with band energies (12 atoms, 36 k-points, bands at 5 k-points): 28 s on 16 vCPUs (Intel Xeon).", "r²SCAN+SOC single point with band energies (12 atoms, 36 k-points, with a search for the band edges over many further k-points): 21 s on 16 vCPUs (Intel Xeon).", "r²SCAN+SOC single point with independent-particle optics (12 atoms, 36 k-points, 972-point k-mesh for the optics, 240 bands): 3.8 min on 16 vCPUs (AMD EPYC).", "r²SCAN single point with independent-particle optics (12 atoms, 36 k-points, 972-point k-mesh for the optics, 120 bands): 70 s on 16 vCPUs (Intel Xeon).", "r²SCAN single point with independent-particle optics (12 atoms, 4×4×4 k-mesh, 120 bands, k·p interpolation between the k-points): 81 s on 4 vCPUs (Intel Xeon).", "Together these used 99 vCPU-minutes."]}}